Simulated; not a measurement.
{"formula": "Sr2In2O5", "space_group": "C2/m", "property": "band gap under pressure", "method": {"name": "r²SCAN, from cells of slightly less and more volume with the shape and atoms relaxed, at 0 K", "program": "dft", "known_error": "In our tests of r²SCAN on nine mostly stiff crystals without moments, the gap's dE/d ln V was on average 1.0 eV from the measured one and its dE/dP 7 meV per GPa, though a soft crystal's error per GPa can be many times that."}, "notes": ["The remaining notes are on the crystal's structure and ground state.", "The gap of an oxide of Zn, Cd, In or tetravalent Sn in r²SCAN is often half the real one."], "caution": "The crystal's structure or ground state is in some doubt; see the notes after the results.", "structure": {"cell": {"a": 11.621, "b": 4.124, "c": 6.694, "beta": 123.84}, "sites": [["Sr", "4i", 0.3756, 0, 0.7252], ["In", "4i", 0.1117, 0, 0.8079], ["O", "2a", 0, 0, 0], ["O", "4i", 0.122, 0, 0.4998], ["O", "4i", 0.3497, 0, 0.0836]], "relaxed_in": "r²SCAN", "starting_structure": "a calculated one from the Alexandria database"}, "values": {"gap_slope_with_pressure_meV_per_GPa": 46.0, "gap_slope_with_log_volume_eV": -5.7, "least_direct_gap_slope_with_log_volume_eV": -6.03, "hydrostatic_bulk_modulus_GPa": 124}, "ground_state": {"method": "r²SCAN", "program": "dft", "energy_above_hull_meV_per_atom": 87, "band_gap_eV": 2.22, "magnetic_order": "none"}, "notes_on_the_results": {"notes": ["With 2% less and more volume (steps of 0.02 in ln V), and the shape and atoms relaxed, the pressure changes by +2.59 and −2.37 GPa, which is a bulk modulus of 124 GPa. Each 1% of volume changes a by 0.45%, b by 0.13% and c by 0.48%, and the angles too.", "The r²SCAN gap changes by +114 meV when squeezed and by −114 meV when stretched, so dE/d ln V is −5.70 eV and dE/dP is 46.0 meV per GPa.", "The least direct gap changes by +121 meV when squeezed and by −120 meV when stretched, so its dE/d ln V is −6.03 eV and its dE/dP is 48.6 meV per GPa.", "The remaining notes are on the crystal's structure and ground state.", "Another structure of this formula, a measured one (COD 2002271) in space group Ima2, lies 41 meV per atom below the crystal."]}, "run_times": {"this_property": ["r²SCAN relaxation in a fixed cell, 7 runs (9 atoms, 288 k-points): from 7 s (2 steps) to 16 s (5 steps) on 16 vCPUs (AMD EPYC), summing to 80 s.", "r²SCAN single point with band energies, 3 runs (9 atoms, 72 k-points, bands at 74 k-points): 11 to 16 s each on 4 vCPUs (AMD EPYC), summing to 42 s.", "Together these used 24 vCPU-minutes."]}}